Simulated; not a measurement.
{"what": "The least recoil energy that knocks TiO₄ off a surface, as in sputtering and in the ion step of plasma atomic layer etching", "surface": "bare TiN(100), then modified (N replaced by 2 O: 4 in the cell, or 5.6 per nm²)", "kick": "It's given to the group TiO₄, led by its Ti, with ligands that it shared with its neighbours, along the outward normal. All its atoms get the same velocity, whereas a real collision usually hits one. Of a recoil of the Ti alone, only 43% would be the motion of the group as a whole, so its threshold could be quite different.", "series": "Other records change the material, its ending, the modifier, its coverage, the kicked atoms or the angle.", "method": "Born–Oppenheimer molecular dynamics in plane-wave PAW DFT, with r²SCAN in VASP, a cutoff of 400 eV and no dipole correction. It has a shifted 2×2 mesh, Gaussian smearing of 0.2 eV, whose free energy it follows, and the PAW files N, O and Ti_pv.", "search": "The kicked atoms are given one common velocity, and the rest start still, at 0 K. Velocity Verlet moves them on VASP's forces, with no thermostat and a time step that keeps each move under about 0.1 Å. As bonds stretch, the electrons are solved again from spin-polarised starts, and a lower state is taken. A trial near the threshold then goes back to about where that state became the lower. The energy that it still gains is added to the outward motion of the kicked atoms and their ligands. A trial ends once the leading atom has turned back, or has come clear, with whatever it carries, by 2.5 Å more than the covalent radii's sum and at least 4 Å, or by 0.8 Å less once it's over the whole slab and pulled by under 0.2 eV/Å. One that does neither in 1.6 ps or 700 steps, or that nears the slab's next image, counts as not leaving. One that is clear counts as leaving if it has energy to spare. That is its kinetic energy along the normal, less the binding that remains and the numerical drift of the total energy, of which a hot molecule, or one with atoms that weren't kicked, is charged only its rise's share. The binding comes from the slab and the fragment calculated apart, each neutral and as it stands. Kicks are tried until one that takes it off and one that doesn't lie within 6%. That assumes that a stronger kick never does less, which can fail where the atom runs into others or can take them with it. Where that seemed likely, a weaker kick was tried too.", "limits": "This is one site and one direction, and counts only the first flight. What leaves is taken to be neutral, and the electrons stay in their lowest state that was found. Their total spin is free to change, which a real flight may be too quick for, and would then cost more. There are no vibrations, which would spread the threshold, and no spin–orbit coupling, which would lower it for a heavy open-shell atom. It isn't the ion energy at which sputtering begins, since an ion passes on only part of its energy, and that has to be turned outwards.", "check_against_measurements": "Three thresholds in r²SCAN were checked against electron-beam damage. A threshold's largest part is the energy to free an atom, which was checked by 24 elements' cohesive energies, without zero-point or spin–orbit terms. In r²SCAN those are a mean of 0.36 eV (6%) off, and the differences between elements 0.51 eV (25%), of which 94% have the right sign. The three thresholds meet the marks that were set beforehand, and those differences miss theirs, of 20%. Neither check has a surface of this sort, so it's unchecked.", "slab": "Ti₃₂N₂₈O₈, over 71 Å². The slab was cut from the bulk crystal, with 4 atomic layers. The lowest 2 are held at the bulk's places. The modified layer is the lowest, in r²SCAN+rVV10 in our DFT code, of those that learned potentials proposed after 12,544 trial structures. A plasma leaves a layer that is less ordered, and often thicker. Its lattice is r²SCAN+rVV10's, from our DFT code. Its free atoms were relaxed in r²SCAN in VASP, to a largest force of 0.03 eV/Å.", "threshold_in_r²SCAN": {"eV": 22.9, "between_eV": [22.27, 23.5], "found": "as the middle of those two kicks, to within 2.7%", "the_Ti_leaves_just_above_it_as": "TiO₃"}, "the_kicked_atoms": {"about": "In r²SCAN, before the kick. Bonds are judged by distance, up to 1.25 times the covalent radii's sum, but none is counted between a compound's cations, and only one for an H on a non-metal. Bader's charges scatter by about 0.1 e between like atoms.", "kicked_mass_Da": 111.9, "depth_of_the_Ti_under_the_highest_atom_Å": 0.0, "bonds_to_the_rest_Å": {"Ti–N": [1.98], "O–Ti": [1.77, 1.77, 1.77, 1.82]}, "bonds_within_the_group_Å": {"Ti–O": [1.88, 1.94, 1.94, 1.95]}, "Bader_charges_e": {"the_kicked_Ti": 2.13, "the_whole_group": -2.04, "mean_of_the_atoms_that_hold_it": {"N": -1.65, "Ti": 1.99}}}, "frozen_removal_energy": {"about": "The energy to take the kicked atoms far away with every atom frozen, theirs and the slab's, as single points on the r²SCAN structure. The slab and the free atoms are each neutral, and each the lowest that a few starting spins led to. The other methods start from r²SCAN's electronic states, and only rVV10 has long-range dispersion. Nothing relaxes, so it's more than a desorption energy.", "eV": {"r²SCAN": 20.48, "r²SCAN+rVV10": 20.88, "PBEsol": 20.73, "RPBE": 18.23}, "the_methods": "agree that it costs energy", "spread_eV": 2.66, "spread_%_of_r²SCAN's": 13.0, "moments_in_r²SCAN_μB": {"free TiO₄": 0, "the slab that is left": 5.01}, "note": "The slab that is left has 2.3 μB in PBEsol and 3.0 μB in RPBE."}, "trials_in_r²SCAN": [{"kick_eV": 18.93, "outcome": "the Ti turned back", "after_fs": 108, "steps_calculated": 71, "highest_rise_of_the_group's_centre_Å": 1.99, "gained_by_changes_of_spin_state_eV": 0.11, "drift_of_the_total_energy_%_of_the_kick": 0.3}, {"kick_eV": 22.27, "outcome": "the Ti turned back", "kicked_atoms_that_the_Ti_left_behind": ["O"], "after_fs": 151, "steps_calculated": 91, "highest_rise_of_the_group's_centre_Å": 2.71, "gained_by_changes_of_spin_state_eV": 0.03, "drift_of_the_total_energy_%_of_the_kick": 0.0}, {"kick_eV": 23.5, "outcome": "TiO₃ leaves", "kicked_atoms_that_the_Ti_left_behind": ["O"], "after_fs": 118, "steps_calculated": 78, "highest_rise_of_the_group's_centre_Å": 3.55, "kinetic_energy_along_the_normal_eV": 1.82, "binding_that_remains_eV": 1.09, "spare_eV": 0.69, "gained_by_changes_of_spin_state_eV": 0.01, "drift_of_the_total_energy_%_of_the_kick": 0.3}, {"kick_eV": 25.93, "outcome": "TiO₃ leaves", "kicked_atoms_that_the_Ti_left_behind": ["O"], "after_fs": 123, "steps_calculated": 98, "highest_rise_of_the_group's_centre_Å": 3.96, "kinetic_energy_along_the_normal_eV": 4.08, "binding_that_remains_eV": 0.55, "spare_eV": 3.51, "gained_by_changes_of_spin_state_eV": 0.03, "drift_of_the_total_energy_%_of_the_kick": 0.2}, {"kick_eV": 28.97, "outcome": "TiO₄ leaves", "after_fs": 129, "steps_calculated": 99, "highest_rise_of_the_group's_centre_Å": 5.02, "kinetic_energy_along_the_normal_eV": 5.62, "binding_that_remains_eV": 0.95, "spare_eV": 4.67, "gained_by_changes_of_spin_state_eV": 0.06, "drift_of_the_total_energy_%_of_the_kick": 0.0}], "the_slowest_flight_that_left": {"about": "In r²SCAN, after the kick of 23.5 eV. The rise, the kinetic energy and the pull are along the normal, for the centre of mass of the kicked atoms with any ligands that hung on them, less any that have broken away. Their moment is that within the PAW spheres, which hold only part of it.", "columns": ["fs", "rise_Å", "kinetic_energy_eV", "the_cell's_potential_energy_eV", "pull_back_eV_per_Å", "moment_μB"], "rows": [[8.41, 0.51, 17.33, 5.77, 16.29, 0.0], [20.09, 1.06, 9.92, 10.88, 10.67, 1.17], [32.67, 1.51, 5.58, 13.47, 8.47, 1.57], [53.25, 2.01, 1.8, 16.21, 6.94, 1.68], [79.15, 2.52, 2.9, 15.79, 6.79, 1.37], [106.31, 3.32, 1.91, 16.25, 0.61, 0.97], [116.43, 3.52, 1.83, 15.21, 0.28, 1.2]], "hardest_pull_eV_per_Å": 16.29, "at_a_rise_of_Å": 0.51, "as_TiO₃_comes_clear": {"angle_from_the_normal_deg": 19, "kinetic_energy_of_its_sideways_motion_eV": 0.21, "kinetic_energy_of_its_rotation_and_vibration_eV": 1.73, "kinetic_energy_of_the_slab_eV": 4.16, "largest_move_of_an_atom_of_the_slab_Å": 1.49}}, "tests_of_the_method": {"The frozen removal energy in r²SCAN on a shifted 4×4 mesh": {"eV": 20.53, "difference_eV": 0.05, "difference_%": 0.2}}, "structure": {"about": "In Å, with atoms counted from 0.", "cell": [[8.449, 0.0, 0.0], [0.0, 8.449, 0.0], [0.0, 0.0, 22.4]], "symbols": ["Ti", "Ti", "Ti", "Ti", "Ti", "Ti", "Ti", "Ti", "N", "N", "N", "N", "N", "N", "N", "N", "Ti", "Ti", "Ti", "Ti", "Ti", "Ti", "Ti", "Ti", "N", "N", "N", "N", "N", "N", "N", "N", "Ti", "Ti", "Ti", "Ti", "N", "N", "N", "Ti", "Ti", "Ti", "Ti", "N", "N", "N", "Ti", "Ti", "Ti", "Ti", "N", "N", "N", "Ti", "Ti", "Ti", "Ti", "N", "N", "N", "O", "O", "O", "O", "O", "O", "O", "O"], "positions": [[2.112, 4.224, 2.0], [4.224, 6.336, 2.0], [2.112, 0.0, 2.0], [4.224, 2.112, 2.0], [6.336, 4.224, 2.0], [0.0, 6.336, 2.0], [6.336, 0.0, 2.0], [0.0, 2.112, 2.0], [4.224, 4.224, 2.0], [6.336, 6.336, 2.0], [4.224, 0.0, 2.0], [6.336, 2.112, 2.0], [0.0, 4.224, 2.0], [2.112, 6.336, 2.0], [0.0, 0.0, 2.0], [2.112, 2.112, 2.0], [4.224, 4.224, 4.112], [6.336, 6.336, 4.112], [4.224, 0.0, 4.112], [6.336, 2.112, 4.112], [0.0, 4.224, 4.112], [2.112, 6.336, 4.112], [0.0, 0.0, 4.112], [2.112, 2.112, 4.112], [6.336, 4.224, 4.112], [0.0, 6.336, 4.112], [6.336, 0.0, 4.112], [0.0, 2.112, 4.112], [2.112, 4.224, 4.112], [4.224, 6.336, 4.112], [2.112, 0.0, 4.112], [4.224, 2.112, 4.112], [6.336, 4.343, 6.226], [-0.026, 6.355, 6.248], [6.336, -0.099, 6.19], [0.047, 2.094, 6.242], [2.112, 6.331, 6.265], [-0.005, -0.002, 6.292], [2.112, 2.105, 6.294], [0.016, 4.192, 8.248], [2.112, 6.22, 8.652], [-0.093, 0.071, 8.585], [2.112, 2.185, 8.586], [2.112, -0.021, 8.443], [2.112, 4.236, 8.394], [4.276, 2.134, 8.377], [10.561, -0.024, 6.245], [4.177, 2.094, 6.242], [10.561, -4.208, 6.262], [4.251, -2.094, 6.248], [6.337, 2.124, 6.261], [4.238, -4.226, 6.249], [6.337, -2.108, 6.225], [2.112, 0.012, 10.418], [6.337, 2.146, 8.207], [4.208, -4.257, 8.248], [4.317, 0.071, 8.585], [8.397, 2.134, 8.377], [4.23, -0.002, 6.292], [-0.014, 4.223, 6.249], [0.178, -0.03, 10.335], [2.112, 1.893, 10.381], [2.112, 6.515, 10.394], [-2.112, 0.1, 8.318], [4.047, -0.03, 10.335], [0.134, 6.307, 8.27], [4.09, -2.141, 8.27], [6.337, -4.303, 8.33]], "held_atoms": [0, 1, 2, 3, 4, 5, 6, 7, 8, 9, 10, 11, 12, 13, 14, 15, 16, 17, 18, 19, 20, 21, 22, 23, 24, 25, 26, 27, 28, 29, 30, 31], "kicked_atoms": [53, 61, 60, 64, 62], "direction_of_the_kick": [0, 0, 1], "moves_of_over_0.2_Å_by_the_end_of_the_trial_at_23.5_eV": {"Ti 32": [0.0, -0.02, 0.26], "Ti 33": [0.08, -0.01, 0.36], "Ti 34": [0.0, -0.06, 0.37], "Ti 35": [-0.08, -0.05, 0.39], "N 36": [0.0, 0.03, 0.21], "N 37": [0.0, -0.02, 0.3], "Ti 39": [0.07, 0.09, 0.32], "Ti 40": [0.0, 0.02, 0.82], "N 43": [0.0, 0.03, 0.39], "N 44": [0.0, 0.1, 0.33], "N 45": [-0.01, 0.05, 0.34], "Ti 46": [0.0, -0.01, 0.52], "Ti 47": [0.08, -0.05, 0.39], "Ti 48": [0.0, 0.0, 0.28], "Ti 49": [-0.08, -0.01, 0.36], "N 50": [0.0, -0.03, 0.31], "N 51": [0.01, -0.02, 0.24], "Ti 53": [0.0, 0.57, 3.29], "Ti 54": [0.0, 0.02, 0.37], "Ti 55": [-0.07, 0.09, 0.32], "N 57": [0.01, 0.05, 0.34], "N 58": [0.0, -0.02, 0.3], "N 59": [-0.01, -0.02, 0.24], "O 60": [0.47, 0.0, 3.02], "O 61": [0.0, -0.42, 5.43], "O 62": [0.0, -1.29, 0.74], "O 63": [0.0, -0.01, 0.25], "O 64": [-0.46, 0.0, 3.03], "O 65": [0.02, 0.01, 0.39], "O 66": [-0.02, 0.01, 0.39], "O 67": [0.0, 0.01, 0.22]}}, "run_times": ["r²SCAN relaxation in VASP (68 atoms): 2,049 s on 32 vCPUs (AMD EPYC).", "single point in VASP (r²SCAN), 7 runs (63 to 68 atoms): 180 to 1,759 s each on 32 vCPUs (AMD EPYC, Intel Xeon).", "single points of a free atom or molecule in VASP, in several spin states (r²SCAN), 4 runs (4 to 5 atoms): 313 to 469 s each on 16 vCPUs (AMD EPYC).", "a leg of a r²SCAN trajectory in VASP, 17 runs (68 atoms): 3,502 to 10,336 s each on 32 vCPUs (AMD EPYC, Intel Xeon).", "single points in VASP (r²SCAN, r²SCAN+rVV10, PBEsol, RPBE), 2 runs (63 to 68 atoms): 431 to 1,253 s each on 32 vCPUs (AMD EPYC, Intel Xeon).", "single points of a free atom or molecule in VASP, in several spin states (r²SCAN, r²SCAN+rVV10, PBEsol, RPBE) (5 atoms): 867 s on 16 vCPUs (Intel Xeon).", "r²SCAN single point in VASP, with Bader's charges by critic2 (68 atoms): 173 s on 32 vCPUs (Intel Xeon)."]}